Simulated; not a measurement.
{"material": "amorphous Zn₅₄Ga₂₃In₂₃ oxide", "nominal_atomic_percent": {"Ga": 10.31, "In": 10.31, "O": 55.16, "Zn": 24.22}, "how_its_cells_were_made": "The learned potential PET-MAD-S 1.6 cooled 6 melts of about 97 atoms (starting temperature 3000 to 3300 K) at 67 to 74 K/ps, with its pressure corrected to DFT's, to 45% of their starting temperature, and then to 300 K in a few ps. VASP, in r²SCAN+rVV10 without spin, then relaxed each glass's atoms and volume at 0 K. Springs kept the hot anions from pairing. So fast a quench leaves more disorder than a real glass has, and the composition may really crystallise or unmix.", "cell": "Number 3 of 6. One cell's values scatter about the glass's.", "atoms_in_the_cell": {"Ga": 10, "In": 10, "O": 53, "Zn": 23}, "structure": {"method": "A learned potential's quench, last relaxed in r²SCAN+rVV10 by our DFT code.", "cubic_cell_side_angstrom": 10.811, "positions_angstrom": {"Ga": [[7.34, 10.48, 10.12], [8.93, 5.27, 7.59], [4.24, 3.29, 3.3], [9.96, 10.17, 6.36], [0.37, 6.77, 9.48], [4.05, 3.05, 8.39], [6.08, 0.73, 1.95], [10.11, 0.99, 9.05], [2.58, 9.59, 6.94], [6.11, 5.37, 7.19]], "In": [[10.32, 5.33, 4.93], [5.87, 5.84, 10.12], [3.28, 9.74, 2.33], [7.31, 2.88, 8.88], [4.67, 9.21, 10.13], [5.21, 0.01, 7.48], [3.72, 6.59, 2.08], [0.44, 8.35, 3.31], [3.46, 6.38, 5.2], [1.68, 1.89, 0.67]], "O": [[9.83, 10.24, 4.49], [1.64, 7.03, 2.26], [4.01, 7.91, 3.82], [7.2, 3.86, 6.97], [6.34, 9.66, 8.77], [5.49, 1.88, 8.31], [0.82, 2.11, 4.89], [10.53, 4.57, 3.09], [4.95, 2.64, 4.88], [9.96, 0.98, 7.22], [1.71, 5.45, 8.95], [8.64, 9.08, 6.99], [10.2, 6.71, 7.93], [5.01, 10.6, 3.11], [3.39, 0.21, 6.08], [9.61, 8.61, 2.01], [10.42, 7.44, 4.91], [0.0, 1.57, 2.16], [1.07, 4.06, 0.69], [1.71, 7.98, 9.65], [4.2, 5.19, 0.6], [6.98, 6.3, 1.02], [3.41, 10.09, 8.6], [7.32, 8.11, 4.05], [4.8, 7.36, 9.25], [0.44, 2.18, 9.76], [6.57, 3.79, 10.64], [10.17, 6.32, 0.14], [4.19, 8.38, 1.11], [5.53, 2.51, 2.08], [7.85, 0.36, 2.23], [8.52, 2.33, 4.61], [8.25, 8.87, 10.37], [4.84, 4.74, 8.42], [10.3, 4.15, 6.69], [6.88, 4.53, 3.51], [9.0, 4.11, 9.08], [0.79, 9.42, 6.8], [7.31, 6.29, 8.36], [6.02, 10.26, 5.7], [3.77, 5.06, 3.54], [2.72, 2.5, 2.56], [2.69, 3.08, 7.22], [3.34, 2.79, 10.12], [1.74, 9.89, 3.62], [10.74, 10.25, 9.79], [2.51, 10.78, 0.65], [8.31, 1.14, 9.6], [8.41, 5.9, 5.79], [1.56, 5.69, 5.75], [2.92, 7.78, 6.79], [5.48, 6.25, 5.76], [5.81, 0.06, 0.25]], "Zn": [[7.79, 8.21, 8.46], [6.88, 6.2, 4.31], [9.9, 2.41, 5.91], [6.91, 3.26, 5.01], [10.48, 3.92, 10.18], [8.56, 7.25, 0.8], [8.34, 9.6, 3.29], [2.34, 1.79, 5.92], [3.08, 6.96, 8.6], [8.56, 7.84, 5.59], [1.0, 3.17, 3.15], [4.83, 3.1, 0.4], [9.94, 9.54, 0.44], [0.53, 0.53, 3.76], [2.6, 4.66, 10.46], [9.06, 1.7, 2.95], [0.44, 5.66, 1.65], [4.96, 0.77, 4.79], [5.56, 8.86, 4.47], [6.98, 4.44, 1.67], [1.35, 4.43, 7.29], [1.8, 9.85, 9.93], [0.74, 7.43, 6.6]]}}, "density": {"method": "The volume that VASP's r²SCAN+rVV10 gave after the learned potential's quench.", "known_error": "It was 4% from the measured density (root mean square) in 45 oxide glasses and dense films.", "g_per_cm3": 5.52}, "thermal_conductivity": {"method": "Calculated by the harmonic theory of Allen and Feldman, in r²SCAN+rVV10 without spin, by our plane-wave PAW DFT code. That relaxed the cell's atoms again at its volume, to 0.003 eV/Å, and found its force constants by perturbation theory, at 500 eV and Γ. They were interpolated to 4×4×4 wavevectors, with the long-ranged forces of the Born charges. A mode's diffusivity sums its couplings to the others by the heat flux, and we gave that sum's delta function a Gaussian's standard deviation of 0.97 meV, which is four spacings of the lower half of the modes. The modes have Bose–Einstein statistics, and the structure is frozen at every temperature. Anharmonicity, the long free paths of sound waves, any electrons' heat and a film's interfaces are left out.", "known_error": "It usually reads low, and it failed its check on films. For about 55 bulk oxide glasses at room temperature, it gave a median 0.8 of the measured value, and 0.65 to 1.1 for eight in ten. About a quarter of those were measured as diffusivities, which we multiplied by our own heat capacities. For 19 oxide and nitride films the median was 0.8 too, but that range was 0.5 to 1.6, and it predicted the changes between one laboratory's films no better than assuming none. In–Zn and In–Ga–Zn oxides read 0.45 to 0.75, and no oxide of Hf or Zr could be checked. Other temperatures are nearly unchecked, and the cold values can be much lower still, as Si₃N₄'s was at 100 K.", "at_300_k_w_per_m_k": 0.677, "along_x_y_and_z_at_300_k_w_per_m_k": [0.659, 0.69, 0.683], "by_temperature_w_per_m_k": {"100 K": 0.43, "150 K": 0.534, "200 K": 0.601, "250 K": 0.646, "300 K": 0.677, "400 K": 0.715, "500 K": 0.736, "600 K": 0.748}}, "dielectric_response": {"method": "Perturbation theory in r²SCAN+rVV10 by our DFT code, on a shifted 2×2×2 mesh, with the ions' part from the harmonic modes at Γ. One soft mode can dominate that part in a cell.", "known_error": "These weren't themselves checked against measurements. In 356 oxide cells both constants were a median 2% above those of a method in VASP, whose static constant erred by about 25% against measured oxides. That one was 1.6 to 1.8 times too high for five of nine films with much La or Zr, and only 0.4 to 0.6 of the four highest measured constants, those of Nb₂O₅, SrTa₂O₆, LaLuO₃ and a bismuth borate.", "electronic_dielectric_constant": 3.99, "static_dielectric_constant": 12.1, "mean_born_charges_e": {"Ga": 2.84, "In": 3.15, "O": -2.01, "Zn": 2.04}}, "run_times": ["r²SCAN+rVV10 relaxation, perturbation theory with a field and Allen–Feldman sums in our DFT code (96 atoms): 718 s on 16 vCPUs (AMD EPYC)."]}